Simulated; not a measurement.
{"formula": "Y2PtSi", "space_group": "Amm2", "property": "Bader charges", "method": {"name": "r²SCAN, with Bader's analysis of the density", "program": "our DFT code", "known_error": "In our tests on over 100 crystals, our DFT code's and VASP's mean charges of an element differed by 0.01 e in the median, and by about 0.3 e at most, in perchlorates, where our DFT code's match a calculation with all the electrons."}, "notes": ["A Bader charge is not an oxidation state: in a salt it's usually smaller, and in an alloy it also counts how the atoms share the space.", "Our own script averages the atoms' charges, and gives any maximum of the density on a bond between two like atoms of a non-metal or metalloid to those atoms.", "Electrons between the atoms, as in an electride, count as an atom's unless the density has a maximum there.", "The values leave out spin–orbit coupling."], "values": {"mean_charges_e": {"Y": 1.69, "Pt": -2.03, "Si": -1.36}, "mean_basin_volumes_Å3": {"Y": 15.9, "Pt": 30.9, "Si": 26.6}}, "structure": {"cell": {"a": 4.169, "b": 3.984, "c": 10.755}, "sites": [["Y", "2a", 0, 0, 0], ["Y", "2b", 0.5, 0, 0.2805], ["Pt", "2a", 0, 0, 0.7174], ["Si", "2b", 0.5, 0, 0.566]], "relaxed_in": "r²SCAN", "starting_structure": "a calculated one from the Alexandria database"}, "ground_state": {"method": "r²SCAN", "program": "our DFT code", "energy_above_hull_meV_per_atom": 5, "magnetic_order": "none"}, "run_times": {"this_property": ["Our DFT code, r²SCAN single point with Bader charges (4 atoms, 2,352 k-points): 28 s on 4 vCPUs (AMD EPYC)."]}}